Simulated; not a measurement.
{"formula": "Ba3SrNb2O9", "space_group": "P6_3/m", "property": "large polarons", "method": {"name": "r²SCAN, by Fröhlich's model and Feynman's solution of it, from the band masses, the Born charges and the vibrations at Γ", "program": "dft", "known_error": "In our tests on six simple semiconductors and halides, the electrons' coupling lay within 20% of the value that follows from measurements in five (listed by Devreese, arXiv:cond-mat/0004497) and was half of it in CuCl (whose measured phonon we took from memory), and holes, edges of d or f bands and compounds of Pb, Bi or Po weren't tested."}, "notes": ["Masses are in electron masses, at the polar phonons' energy from each band edge, and α is the Fröhlich coupling. The model leaves out short-range forces, which can trap a carrier whatever its α.", "Here k is in the reciprocal vectors of the cell that is given.", "The remaining notes are on the crystal's structure and ground state.", "In a wide-gap oxide of Ti, V, Nb, Ta, Mo or W, the gap in r²SCAN is typically 0 to 15% below the measured edge of absorption, by our tests."], "structure": {"cell": {"a": 6.077, "c": 15.499}, "sites": [["Ba", "2a", 0, 0, 0.25], ["Ba", "4f", "1/3", "2/3", 0.122], ["Sr", "2b", 0, 0, 0], ["Nb", "4f", "1/3", "2/3", 0.654], ["O", "6h", 0.4754, 0.0425, 0.25], ["O", "12i", 0.1156, 0.354, 0.5993]], "relaxed_in": "r²SCAN", "starting_structure": "a measured one from the Crystallography Open Database"}, "values": {"electron_frohlich_coupling": 5.28, "electron_polaron_binding_meV": 293, "electron_polaron_mass_m_e": null, "hole_frohlich_coupling": null, "hole_polaron_binding_meV": null, "hole_polaron_mass_m_e": null, "mean_longitudinal_polar_phonon_meV": 51}, "ground_state": {"method": "r²SCAN", "program": "dft", "energy_above_hull_meV_per_atom": 0, "magnetic_order": "none"}, "notes_on_the_results": {"notes": ["ε∞ is 3.83 and ε₀ is 19.7, and 1/ε∞ − 1/ε₀, as a mean over directions, is 0.210. The longitudinal polar modes that screen most lie between 19 and 96 meV. One mean stands for them only roughly.", "Electrons, at Γ: the conductivity mass is 2.1, and α uses ⟨√m⟩² = 2.2. Summed over the polar modes, α is 5.28, and with a mean phonon of 51 meV the length √(ħ/2mω) is 5.9 Å. The polaron is bound by 293 meV, and its mass is 11. With the band's anisotropy, the coupling is taken to add to the polaron's mass as α = 5.50 would in a round band. The polaron's mass counts as no value, since at so strong a coupling it rises steeply with any error in α, and the carrier may trap itself. Another valley at M, 0.06 eV further from the gap, is left out.", "Holes, at a point near k = (0.1, 0.05, 0): their bands are flat in some direction, so they have no mass, and the model doesn't apply."]}, "run_times": {"this_property": ["r²SCAN DFPT Γ-point phonons, permittivity and Born charges with their ground state (30 atoms, 32 k-points, further k-points of its own for the field's response): 2.0 min on 16 vCPUs (Intel Xeon).", "r²SCAN single point with band energies, 5 runs (30 atoms, 32 k-points): from 13 s (bands at 21 k-points) to 35 s (bands at 197 k-points) on 16 vCPUs (AMD EPYC), summing to 99 s.", "r²SCAN single point with band energies, 3 runs (30 atoms, 32 k-points): from 12 s (bands at 1 k-point) to 22 s (bands at 6 k-points) on 4 vCPUs (AMD EPYC), summing to 51 s.", "Together these used 62 vCPU-minutes."]}}